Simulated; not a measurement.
{"formula": "V2Ni6Ru", "space_group": "C2/m", "property": "Bader charges", "method": {"name": "r²SCAN, with Bader's analysis of the density", "program": "our DFT code", "known_error": "In our tests on over 100 crystals, our DFT code's and VASP's mean charges of an element differed by 0.01 e in the median, and by about 0.3 e at most, in perchlorates, where our DFT code's match a calculation with all the electrons."}, "notes": ["Sites are numbered by element in the order of the structure's list, and are given only where an element's atoms differ by 0.05 e or more.", "A Bader charge is not an oxidation state: in a salt it's usually smaller, and in an alloy it also counts how the atoms share the space.", "Our own script averages the atoms' charges, and gives any maximum of the density on a bond between two like atoms of a non-metal or metalloid to those atoms.", "Electrons between the atoms, as in an electride, count as an atom's unless the density has a maximum there."], "caution": "The crystal's structure or ground state is in some doubt; see the notes after the results.", "structure": {"cell": {"a": 8.159, "b": 3.497, "c": 7.601, "beta": 110.82}, "sites": [["V", "4i", 0.3312, 0, 0.7707], ["Ni", "4i", 0.0034, 0, 0.6647], ["Ni", "4i", 0.3324, 0, 0.1123], ["Ni", "4i", 0.3333, 0, 0.4467], ["Ru", "2a", 0, 0, 0]], "relaxed_in": "r²SCAN", "starting_structure": "a calculated one from the Alexandria database"}, "values": {"mean_charges_e": {"V": 1.15, "Ni": -0.29, "Ru": -0.55}, "charges_of_unlike_sites_e": {"Ni1": -0.26, "Ni2": -0.31, "Ni3": -0.3}, "mean_basin_volumes_Å3": {"V": 9.1, "Ni": 11.4, "Ru": 15.0}}, "ground_state": {"method": "r²SCAN", "program": "our DFT code", "energy_above_hull_meV_per_atom": 45, "magnetic_order": "ferrimagnetic", "kind_of_order_is_decided_in_this_method": false}, "notes_on_the_results": {"notes": ["The remaining notes are on the crystal's structure and ground state.", "The magnetic order is undecided, since the lowest states are too close to rank with confidence. DFT often gives a metal weak moments that the real one lacks, so this one's may not be real."]}, "run_times": {"this_property": ["Our DFT code, r²SCAN single point with Bader charges (9 atoms, 980 k-points, spin-polarised): 69 s on 16 vCPUs (AMD EPYC)."]}}